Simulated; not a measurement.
{"formula": "BaMg9Zn3", "space_group": "C2/m", "property": "Bader charges", "method": {"name": "r²SCAN, with Bader's analysis of the density", "program": "our DFT code", "known_error": "In our tests on over 100 crystals, our DFT code's and VASP's mean charges of an element differed by 0.01 e in the median, and by about 0.3 e at most, in perchlorates, where our DFT code's match a calculation with all the electrons."}, "notes": ["Sites are numbered by element in the order of the structure's list, and are given only where an element's atoms differ by 0.05 e or more.", "A Bader charge is not an oxidation state: in a salt it's usually smaller, and in an alloy it also counts how the atoms share the space.", "Our own script averages the atoms' charges, and gives any maximum of the density on a bond between two like atoms of a non-metal or metalloid to those atoms.", "Electrons between the atoms, as in an electride, count as an atom's unless the density has a maximum there."], "values": {"mean_charges_e": {"Ba": 0.93, "Mg": 0.87, "Zn": -2.72}, "charges_of_unlike_sites_e": {"Mg1": 0.83, "Mg2": 0.81, "Mg3": 0.95, "Zn1": -3.58, "Zn2": -2.29}, "mean_basin_volumes_Å3": {"Ba": 29.7, "Mg": 13.8, "Zn": 43.2}, "electrons_outside_the_atoms_per_formula_unit": 0.64}, "structure": {"cell": {"a": 5.615, "b": 14.484, "c": 7.588, "beta": 109.87}, "sites": [["Ba", "2a", 0, 0, 0], ["Mg", "2c", 0, 0, 0.5], ["Mg", "8j", 0.0975, 0.3864, 0.2181], ["Mg", "8j", 0.164, 0.1805, 0.3461], ["Zn", "2d", 0, 0.5, 0.5], ["Zn", "4e", 0.25, 0.25, 0]], "relaxed_in": "r²SCAN", "starting_structure": "a calculated one from the Alexandria database"}, "ground_state": {"method": "r²SCAN", "program": "our DFT code", "energy_above_hull_meV_per_atom": 28, "magnetic_order": "none"}, "notes_on_the_results": {"notes": ["The density has maxima away from the nuclei, whose 0.64 electrons per formula unit belong to no atom.", "The basins leave out 2% of the cell, where the density is under 0.001 electrons per bohr³ or belongs to no atom."]}, "run_times": {"this_property": ["Our DFT code, r²SCAN single point with Bader charges (13 atoms, 375 k-points): 34 s on 16 vCPUs (AMD EPYC)."]}}